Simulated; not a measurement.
{"formula": "Y2ScZn", "space_group": "Imm2", "property": "magnetic ground state among collinear orders", "method": {"name": "r²SCAN", "program": "dft", "known_error": "On metals with no moment on V to Ni or in an f shell in our tests, it told rightly whether a magnet has a net moment or is an antiferromagnet in 4 of 7, gave moments to 7 of 18 that have no magnetic order, and made weak magnets' moments several times too large. Its competing phases and elements may have used any of our builds. Put on one zero, their energies agreed within 0.13 meV per atom in nine of ten, but about one magnetic run in fifty ended in another state."}, "values": {"magnetic_order": "none", "kind_of_order_is_decided_in_this_method": true, "net_moment_μB_per_formula_unit": 0.0}, "structure": {"cell": {"a": 3.604, "b": 5.133, "c": 11.134}, "sites": [["Y", "2a", 0, 0, 0], ["Y", "2b", 0, 0.5, 0.2137], ["Sc", "2a", 0, 0, 0.4209], ["Zn", "2b", 0, 0.5, 0.7269]], "relaxed_in": "r²SCAN", "starting_structure": "a calculated one from the Alexandria database"}, "ground_state": {"method": "r²SCAN", "program": "dft", "energy_above_hull_meV_per_atom": 46}, "notes_on_the_results": {"notes": ["No lower state came from starting with parallel or opposed spins."]}}